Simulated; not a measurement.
{"formula": "CaV2Al4", "space_group": "I4/mmm", "property": "magnetic ground state among collinear orders", "method": {"name": "r²SCAN", "program": "dft", "known_error": "On metals of V to Ni other than oxides and halides in our tests, it told rightly whether a magnet has a net moment or is an antiferromagnet in 82 of 96, made strong magnets' net moments 14% too large on average, and gave moments to 13 of 22 that have no magnetic order. Its competing phases and elements may have used any of our builds. Put on one zero, their energies agreed within 0.13 meV per atom in nine of ten, but about one magnetic run in fifty ended in another state."}, "notes": ["The moments are spins alone, and a site's is that within a sphere whose radius is about 0.4 of its atom's shortest bond.", "Plain r²SCAN's moments in the antiferromagnetic metals that we tested were about right where the measured ones are large, but 1 to 2 μB too high where those are about 2 μB or less. Plain r²SCAN also gives moments, small or large, to many metals that have no magnetic order."], "caution": "Some of these results are doubtful; see the notes after them.", "values": {"magnetic_order": "antiferromagnetic", "kind_of_order_is_decided_in_this_method": true, "net_moment_μB_per_formula_unit": 0.0, "site_moments_μB": {"V": [2.0, -2.0]}, "list_of_orders": [{"order": "the ground state's order (spins opposed in all of the V–V pairs at 2.65 Å and none at 4.81 Å)", "energy_meV_per_magnetic_atom": -293}, {"order": "spins opposed in all of the V–V pairs at 2.65 Å and all at 4.81 Å (1.4 μB on V)", "energy_meV_per_magnetic_atom": -66}, {"order": "spins opposed in none of the V–V pairs at 2.65 Å and all at 4.81 Å (1.0 μB on V)", "energy_meV_per_magnetic_atom": -30}, {"order": "spins opposed in half of the V–V pairs at 2.65 Å and half at 4.81 Å (1.4 μB on V)", "energy_meV_per_magnetic_atom": -27}, {"order": "parallel spins (1.5 μB on V)", "energy_meV_per_magnetic_atom": 0}]}, "structure": {"cell": {"a": 6.802, "c": 5.308}, "sites": [["Ca", "2a", 0, 0, 0], ["V", "4d", 0, 0.5, 0.25], ["Al", "8h", 0.3018, 0.3018, 0]], "relaxed_in": "r²SCAN", "starting_structure": "a calculated one from the Alexandria database"}, "ground_state": {"method": "r²SCAN", "program": "dft", "energy_above_hull_meV_per_atom": 26}, "notes_on_the_results": {"notes": ["By their coarse meshes of k-points, the list's energies can be several meV off.", "Spins are opposed in all of the V–V pairs at 2.65 Å. The spins form alternating (001) layers, 2.7 Å apart.", "This is the lowest state found from 18 collinear starts. The list's distances and energies, per V, are from rougher runs with fewer k-points, on one structure close to the final one. With the two compared states relaxed and with the full k-points, this state lies 275 meV per V below parallel spins. The list leaves out further states, from −6.2 up."]}}